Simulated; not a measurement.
{"formula": "MgAuGa", "space_group": "P-62m", "property": "phonon spectrum", "method": {"name": "harmonic phonons by finite displacements in r²SCAN", "program": "The DFT code for the forces and phonopy 4.13 for the interpolation, with our own scripts for the force constants and sums", "known_error": "In our tests on crystals that r²SCAN makes metals without moments, the entropy at 298 K was typically 2% from the measured one and at worst 13% too low (13 crystals), the highest optical frequency at Γ, without any longitudinal shift, typically 4% and at worst 14% (14), and the zone's boundary wasn't tested."}, "notes": ["The force constants are from frozen waves at 6 distinct wavevectors, on a superlattice that is at least 13 Å across. The softest waves were calculated again with more k-points.", "The electrons are smeared by 0.15 eV, which weakens any anomaly that comes from the Fermi surface.", "The sums over the modes are given whether or not the crystal survives to each temperature, and leave out anharmonicity, thermal expansion and the electrons' part.", "The k-points can move a metal's low modes far: in our tests a denser mesh raised one by half in one metal, and made a large imaginary one real in another.", "An instability that the Fermi surface causes between the calculated wavevectors could be missed, as could a weak one to a uniform strain.", "The Debye temperature is that of a Debye spectrum with the same mean frequency, and can lie far from the usual one, which rests on the sound waves.", "The dispersion's lines are in the reciprocal axes of the conventional cell, and run from Γ up to the wave that doubles the primitive cell. A point with * is interpolated, which is least sure for the lowest branches, and can make a real mode imaginary.", "The values leave out spin–orbit coupling."], "caution": "Some of these results are doubtful; see the notes after them.", "values": {"has_imaginary_modes": null, "highest_frequency_cm-1": 244, "optical_frequencies_at_gamma_cm-1": [65, 74, 78, 78, 81, 81, 104, 104, 122, 122, 140, 147, 147, 168, 168, 176, 176, 188, 207, 207, 233, 233, 242, 244], "frequencies_at_zone_boundary_cm-1": {"A": [1, 48, 65, 65, 65, 70, 70, 81, 81, 108, 108, 133, 135, 135, 150, 155, 155, 175, 201, 201, 206, 219, 226, 228, 228, 240, 240], "L": [30, 39, 47, 64, 68, 72, 72, 78, 84, 112, 119, 132, 137, 138, 150, 152, 157, 171, 200, 206, 207, 217, 226, 232, 236, 240, 241], "M": [45, 50, 53, 54, 62, 64, 79, 80, 89, 104, 106, 122, 129, 132, 134, 148, 153, 162, 178, 181, 182, 206, 218, 220, 231, 236, 240]}, "dispersion_cm-1": {"(ζ, 0, 0)": {"ζ = 0": [0, 0, 0, 65, 74, 78, 78, 81, 81, 104, 104, 122, 122, 140, 147, 147, 168, 168, 176, 176, 188, 207, 207, 233, 233, 242, 244], "ζ = 1/4*": [27, 29, 50, 63, 68, 68, 69, 84, 86, 104, 105, 122, 124, 137, 142, 145, 163, 165, 177, 177, 186, 206, 209, 232, 232, 236, 242], "ζ = 1/2": [45, 50, 53, 54, 62, 64, 79, 80, 89, 104, 106, 122, 129, 132, 134, 148, 153, 162, 178, 181, 182, 206, 218, 220, 231, 236, 240]}, "(ζ, ζ, 0)": {"ζ = 0": [0, 0, 0, 65, 74, 78, 78, 81, 81, 104, 104, 122, 122, 140, 147, 147, 168, 168, 176, 176, 188, 207, 207, 233, 233, 242, 244], "ζ = 1/3*": [51, 55, 55, 55, 56, 56, 84, 84, 84, 105, 105, 123, 130, 130, 134, 149, 149, 160, 180, 180, 181, 214, 214, 217, 230, 237, 237], "ζ = 1/2": [45, 50, 53, 54, 62, 64, 79, 80, 89, 104, 106, 122, 129, 132, 134, 148, 153, 162, 178, 181, 182, 206, 218, 220, 231, 236, 240]}, "(0, 0, ζ)": {"ζ = 0": [0, 0, 0, 65, 74, 78, 78, 81, 81, 104, 104, 122, 122, 140, 147, 147, 168, 168, 176, 176, 188, 207, 207, 233, 233, 242, 244], "ζ = 1/4": [45, 45, 53, 57, 64, 75, 75, 80, 80, 106, 106, 127, 135, 143, 143, 151, 151, 157, 204, 204, 205, 216, 216, 226, 230, 230, 235], "ζ = 1/2": [1, 48, 65, 65, 65, 70, 70, 81, 81, 108, 108, 133, 135, 135, 150, 155, 155, 175, 201, 201, 206, 219, 226, 228, 228, 240, 240]}}, "density_of_states": {"bin_width_cm-1": 20, "percent_of_modes": [0, 3, 9, 15, 6, 7, 11, 13, 3, 4, 13, 15, 1]}, "mean_frequency_cm-1": 139, "mean_frequency_by_element_cm-1": {"Mg": 204, "Au": 77, "Ga": 135}, "debye_temperature_of_the_mean_frequency_K": 266, "widest_gap_cm-1": 15, "branch_groups": [{"branches": 9, "range_cm-1": [0, 89], "kinetic_energy_percent": {"Au": 85, "Ga": 12}}, {"branches": 18, "range_cm-1": [104, 244], "kinetic_energy_percent": {"Mg": 49, "Ga": 44}}], "zero_point_energy_meV_per_atom": 25.8, "vibrational_free_energy_meV_per_atom": {"50 K": 25, "100 K": 19, "200 K": -5, "298 K": -40, "600 K": -191, "1000 K": -452}, "vibrational_entropy_J_per_K_mol_atoms": {"50 K": 5.9, "100 K": 15.4, "200 K": 29.7, "298 K": 39.0, "600 K": 56.0, "1000 K": 68.7}, "isochoric_heat_capacity_J_per_K_mol_atoms": {"50 K": 9.7, "100 K": 17.7, "200 K": 22.6, "298 K": 23.9, "600 K": 24.7, "1000 K": 24.8}, "isochoric_specific_heat_at_298_K_J_per_g_K": 0.246, "mean_on_site_force_constant_N_per_m": {"Mg": 62, "Au": 86, "Ga": 82}, "rms_displacement_along_one_axis_at_298_K_Å": null, "rms_displacement_along_one_axis_at_0_K_Å": null, "rms_displacement_by_axis_at_298_K_Å": null}, "structure": {"cell": {"a": 7.362, "c": 3.391}, "sites": [["Mg", "3f", 0.3824, 0, 0], ["Au", "1a", 0, 0, 0], ["Au", "2d", "1/3", "2/3", 0.5], ["Ga", "3g", 0.7177, 0, 0.5]], "relaxed_in": "r²SCAN", "starting_structure": "a measured one from the Crystallography Open Database"}, "ground_state": {"method": "r²SCAN", "program": "dft", "energy_above_hull_meV_per_atom": 0, "magnetic_order": "none"}, "notes_on_the_results": {"notes": ["The mode of 1 cm⁻¹ at A is within the calculation's noise of zero, and so might be imaginary.", "The zone's boundary is listed only where a wave doubles the cell. The softest mode there has 90% of its kinetic energy on Au and 10% on Mg, and moves the atoms mostly along c. Au moves furthest.", "A mode at Γ or on the zone's boundary is too soft, beside the calculation's noise, to be sure of its frequency or that it's real, so the displacements are unsettled and may be far off, and the sums at 50 to 200 K are less sure than the rest."]}, "run_times": {"this_property": ["r²SCAN single point (9 atoms, 768 k-points): 32 s on 4 vCPUs (AMD EPYC).", "r²SCAN single point, 43 runs: from 27 s (9 atoms, 768 k-points) to 3.0 min (36 atoms, 192 k-points) on 16 vCPUs, summing to 62 min.", "phonopy, phonon spectrum and thermal properties from given force constants (9 atoms): 2 s on 4 vCPUs (AMD EPYC).", "phonopy, phonon density of states from given force constants (9 atoms): 1 s on 4 vCPUs (AMD EPYC).", "phonopy, phonon dispersion from given force constants (9 atoms): 2 s on 4 vCPUs (AMD EPYC).", "Together these used 17 vCPU-hours."]}}